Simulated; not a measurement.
{"conductor": "Rh (fcc)", "grain_boundary": "asymmetric 35.4° boundary (1 -4 1)/(-11 -4 5) (Σ27)", "guest": "C", "series": ["One C atom in each repeat of the asymmetric 35.4° boundary (1 -4 1)/(-11 -4 5) (Σ27) of Rh (fcc)"], "method_of_the_energies": "Plane-wave PAW DFT in our DFT code, at 0 K, without vibrations or spin–orbit coupling. The periodic cell has 224 atoms, and two boundaries about 17 Å apart, which an inversion makes alike. r²SCAN relaxed its atoms (to 0.015 eV/Å, on a coarser mesh, and without the program's test for saddles) and its third vector. The energies are single points on a mesh of 22 k-points in the whole zone, in a single layer along the normal, with a Gaussian smearing of 0.15 eV extrapolated to none, and with the search for lower electronic states on. Those in PBEsol and RPBE are on r²SCAN's structures, scaled evenly to each method's own bulk volume. The plane waves fade out smoothly around 540 eV in r²SCAN, 510 eV in PBEsol and 510 eV in RPBE. The segregation energy is the cost of moving the guest to the boundary from the perfect crystal, so a negative one favours the boundary. In the perfect crystal the guest has the lowest of 3 forms that r²SCAN relaxed, in holes that a learned potential proposed or in an atom's place. That cell is fixed, and has 144 sites and 72 k-points. Any of the host's atoms that are gained or lost count at the bulk's energy. The clean boundary has the same cutoffs and k-points.", "method_of_the_resistance": "Landauer transmission at zero bias between two semi-infinite perfect crystals, from plane-wave PAW DFT in our DFT code, in r²SCAN, PBEsol and LAK (the meta-GGA of Lebeda, Aschebrock and Kümmel), all on one structure. The junction's potential comes from a slab of 313 atoms, with about 15 Å or more of each crystal, k-points that span 38 Å or more, a Gaussian smearing of 0.1 eV and no search for lower electronic states. Each crystal's potential comes from a bulk run of its own. The plane waves fade out smoothly around 540 eV in r²SCAN, 510 eV in PBEsol and 570 eV in LAK. The conductance per area, G, is averaged over the electrons' energies at 300 K, with the atoms at rest, and is summed over 50 inequivalent k-points in r²SCAN, on a fixed mesh of 12×8. With G₁ and G₂ the perfect crystals' ballistic conductances, the specific resistance is 1/G − (1/G₁ + 1/G₂)/2, a formula that takes the arriving electrons' directions to be randomised. 1 fΩ m² is 10⁻¹⁵ Ω m². The junction is one boundary of the periodic cell, cut midway to the next on each side, and not relaxed again. The program's second, refined self-consistent run was left out.", "structure_found_by": "The clean boundary is the lowest that r²SCAN relaxed after a search on learned potentials. The learned potential PET-MAD relaxed one C atom in each of 166 of the boundary's holes, which gave 129 unlike sites that lie within 4 Å of its plane and beside a disturbed atom. This series takes that potential's three lowest, and others spread evenly over its ranks. This one was number 117 from the lowest, and r²SCAN relaxed it, with no annealing. The guests repeat with the cell.", "tests": "For three lone O and C atoms at such boundaries in Ru and Cu, finer meshes at the boundary changed the segregation energy by at most 0.025 eV (2.5%). A finer sum over k-points, with 15 Å of each crystal in place of 11, changed the added resistance by at most 3% of itself. Thicker grains weren't tested with a guest. Without one, grains about 1.7 times as thick changed the resistance by 7% in MoSi2, by 4% in Cu and by under 2% in seven other conductors. On 15 ordered grain boundaries in 11 conductors, 25 Å of each crystal in the slab changed the resistance by at most 0.5%. As a second code, SIESTA with TBtrans repeated 21 of our smaller general boundaries and faults in PBEsol, on the same structures and by the same formula. Of those, 9 had guests, and all were drawn at random. Our DFT code's whole resistance differed from SIESTA's by a median 0.9%, and by at most 19%.", "lab_check": "We found no usable measurement of what a known amount of an impurity adds to a boundary's resistance. On elemental metals' clean boundaries this method missed its lab check, as in earlier studies, since real polycrystals resisted up to several times as much. These energies haven't been compared with measurements.", "geometry": {"chosen": "At random, from the boundaries with unlike planes on the two sides that fit a small periodic cell, are turned by over 15° and lie over 10° from a symmetric one, leaving out those near Σ3 to Σ11. It stands for a general boundary, but isn't a draw from a real film's.", "lower grain": {"plane": "(1 -4 1)", "along_x": "[1 0 -1]"}, "upper grain": {"plane": "(-11 -4 5)", "along_x": "[1 -4 -1]"}, "disorientation_deg": 35.4, "that_smallest_equivalent_rotation's_axis_from_the_boundary's_normal_deg": 18, "sigma": 27, "largest_strain_of_either_grain_in_the_plane_percent": 0.0, "r²SCAN_lattice_constants_A": [3.801, 3.801, 3.801]}, "guests_per_nm2": 1.09, "segregation_energy_eV": {"r²SCAN": 0.71, "PBEsol": 0.87, "RPBE": 0.75}, "resistance": {"r²SCAN": {"specific_resistance_fOhm_m2": 0.484, "conductance_per_fOhm_m2": 1.1, "perfect_crystal's_ballistic_conductance_per_fOhm_m2": {"lower grain": 2.36, "upper grain": 2.35}, "percent_of_channels_reflected": {"lower grain": 53.4, "upper grain": 53.1}, "percent_that_must_reflect_for_want_of_a_channel_at_the_same_wavevector_of_this_cell": {"lower grain": 5.0, "upper grain": 4.0}, "change_in_the_resistance_on_every_other_k_point_percent": 0.7}, "PBEsol": {"specific_resistance_fOhm_m2": 0.493, "conductance_per_fOhm_m2": 1.086, "perfect_crystal's_ballistic_conductance_per_fOhm_m2": {"lower grain": 2.35, "upper grain": 2.33}, "percent_of_channels_reflected": {"lower grain": 53.7, "upper grain": 53.3}, "percent_that_must_reflect_for_want_of_a_channel_at_the_same_wavevector_of_this_cell": {"lower grain": 5.0, "upper grain": 4.0}, "change_in_the_resistance_on_every_other_k_point_percent": 0.5}, "LAK": {"specific_resistance_fOhm_m2": 0.472, "conductance_per_fOhm_m2": 1.12, "perfect_crystal's_ballistic_conductance_per_fOhm_m2": {"lower grain": 2.39, "upper grain": 2.37}, "percent_of_channels_reflected": {"lower grain": 53.1, "upper grain": 52.7}, "percent_that_must_reflect_for_want_of_a_channel_at_the_same_wavevector_of_this_cell": {"lower grain": 6.0, "upper grain": 5.0}, "change_in_the_resistance_on_every_other_k_point_percent": 0.7}}, "its_range_across_methods_as_percent_of_their_mean": 4.4, "resistivity_that_one_such_boundary_across_a_line_every_10_nm_would_add_uOhm_cm": {"r²SCAN": 4.84, "PBEsol": 4.93, "LAK": 4.72}, "the_clean_boundary": {"r²SCAN_energy_J_m2": 1.65, "specific_resistance_fOhm_m2": {"r²SCAN": 0.445, "PBEsol": 0.456, "LAK": 0.432}}, "added_resistance": {"fOhm_m2": {"r²SCAN": 0.039, "PBEsol": 0.037, "LAK": 0.04}, "as_percent_of_the_clean": {"r²SCAN": 8.7, "PBEsol": 8.2, "LAK": 9.2}, "agreement": "Every method has the resistance rise.", "fOhm_m2_on_every_other_k_point": {"r²SCAN": 0.039, "PBEsol": 0.037, "LAK": 0.041}}, "the_boundary": {"about": "In r²SCAN, against the perfect crystal with as many atoms. An atom is disturbed if its dozen or so nearest neighbours lie, as a root mean square, over 0.27 Å from their places on either side. Those counts, the distances and the holes are of the host's atoms alone. A guest's neighbours reach to 1.25 times its shortest bond to another element, allowing for the atoms' sizes.", "guests": [{"height_over_the_boundary's_plane_A": -3.7, "neighbours_A": [["Rh", 1.85], ["Rh", 1.9], ["Rh", 1.92], ["Rh", 1.95]], "Voronoi_volume_A3": 9.6, "Bader_charge_e": -0.41}], "the_guest_in_the_bulk": {"sort": "an added atom", "neighbours_A": [["Rh", 2.0], ["Rh", 2.0], ["Rh", 2.0], ["Rh", 2.0], ["Rh", 2.0], ["Rh", 2.0]], "Voronoi_volume_A3": 8.0, "Bader_charge_e": -0.59}, "farthest_that_a_host_atom_moved_A": 0.66, "with_the_guests": {"repeat's_area_A2": 91.9, "excess_volume_A3_per_A2": 0.41, "disturbed_atoms_per_nm2": 39.2, "thickness_of_their_layer_A": 6.5, "change_in_pairs_within_3.24_A_per_nm2": {"Rh–Rh": -23.9}, "shortest_distances_A": {"Rh–Rh": {"here": 2.44, "in_the_bulk": 2.69}}, "roomiest_hole's_distance_to_its_atoms_A": {"here": 2.12, "in_the_bulk": 1.9}}, "clean": {"repeat's_area_A2": 91.9, "excess_volume_A3_per_A2": 0.34, "disturbed_atoms_per_nm2": 39.2, "thickness_of_their_layer_A": 6.5, "change_in_pairs_within_3.24_A_per_nm2": {"Rh–Rh": -22.8}, "shortest_distances_A": {"Rh–Rh": {"here": 2.44, "in_the_bulk": 2.69}}, "roomiest_hole's_distance_to_its_atoms_A": {"here": 2.11, "in_the_bulk": 1.9}}}, "structure": {"repeat_in_the_plane_A": [[8.0623, 0.0, 0.0], [2.6874, 11.4019, 0.0]], "lower_crystal": {"fills_the_heights_below_A": -0.224, "vectors_A": [[-2.6874, 0.0, 0.0], [0.0, -11.4019, 0.0], [1.3437, -4.4341, 0.4479]], "atoms_A": [["Rh", 1.344, 5.701, 0.0]]}, "atoms_between_A": [["Rh", 6.743, 5.699, -0.033], ["Rh", 1.344, 5.701, 0.0], ["Rh", 4.007, 5.703, 0.033], ["Rh", 5.385, 1.278, 0.446], ["Rh", 8.067, 1.27, 0.46], ["Rh", 2.679, 1.292, 0.496], ["Rh", 6.73, 8.227, 0.826], ["Rh", 3.997, 8.226, 0.846], ["Rh", 9.399, 8.224, 0.886], ["Rh", 8.075, 3.796, 1.37], ["Rh", 5.378, 3.802, 1.381], ["Rh", 2.683, 3.817, 1.397], ["Rh", 6.747, 10.801, 1.746], ["Rh", 4.024, 10.781, 1.779], ["Rh", 9.395, 10.771, 1.781], ["Rh", 5.354, 6.277, 2.196], ["Rh", 8.048, 6.312, 2.228], ["Rh", 2.637, 6.323, 2.291], ["Rh", 6.711, 1.905, 2.708], ["Rh", 4.035, 1.903, 2.736], ["Rh", 1.346, 1.916, 2.751], ["Rh", 5.369, 8.923, 3.051], ["Rh", 8.031, 8.854, 3.078], ["Rh", 2.652, 8.844, 3.12], ["Rh", 6.737, 4.37, 3.626], ["Rh", 3.973, 4.404, 3.658], ["Rh", 1.346, 4.422, 3.681], ["C", 4.927, 7.21, 3.791], ["Rh", 2.712, 0.001, 4.005], ["Rh", 10.724, 11.38, 4.008], ["Rh", 5.359, 0.003, 4.028], ["Rh", 9.247, 6.94, 4.496], ["Rh", 6.689, 6.935, 4.567], ["Rh", 8.034, 2.501, 5.007], ["Rh", 3.568, 6.94, 5.019], ["Rh", 5.385, 2.522, 5.035], ["Rh", 2.707, 2.513, 5.076], ["Rh", 4.055, 9.509, 5.275], ["Rh", 9.312, 9.464, 5.28], ["Rh", 6.689, 9.52, 5.397], ["Rh", 5.336, 5.041, 5.731], ["Rh", 8.041, 5.046, 5.905], ["Rh", 1.349, 0.583, 6.139], ["Rh", 2.57, 4.894, 6.188], ["Rh", 6.719, 0.578, 6.271], ["Rh", 4.061, 0.621, 6.371], ["Rh", 5.327, 7.719, 6.705], ["Rh", 8.02, 7.601, 6.747], ["Rh", 2.61, 9.833, 7.294], ["Rh", 1.093, 2.914, 7.377], ["Rh", 4.034, 3.004, 7.428], ["Rh", 8.077, 10.073, 7.598], ["Rh", 6.596, 4.112, 7.75], ["Rh", 2.434, 7.279, 7.774], ["Rh", 5.525, 10.13, 7.784], ["Rh", 4.527, 5.63, 7.991], ["Rh", 6.85, 1.756, 8.47], ["Rh", 1.0, 0.38, 8.556], ["Rh", 2.335, 4.713, 8.817], ["Rh", 8.175, 6.17, 8.845], ["Rh", 5.973, 7.694, 9.111], ["Rh", 4.553, 0.735, 9.199], ["Rh", 3.72, 9.122, 9.378], ["Rh", 9.569, 10.712, 9.509], ["Rh", 2.453, 2.237, 9.639], ["Rh", 8.202, 3.674, 9.791], ["Rh", 5.98, 5.17, 10.027], ["Rh", 3.703, 6.659, 10.172], ["Rh", 9.515, 8.095, 10.195], ["Rh", 7.312, 9.633, 10.294], ["Rh", 5.105, 11.092, 10.559], ["Rh", 8.179, 1.21, 10.781], ["Rh", 5.904, 2.626, 10.806], ["Rh", 3.745, 4.119, 11.012], ["Rh", 1.468, 5.592, 11.14], ["Rh", 7.323, 7.095, 11.281], ["Rh", 5.109, 8.555, 11.499], ["Rh", 2.835, 10.032, 11.656], ["Rh", 5.948, 0.134, 11.775], ["Rh", 3.736, 1.579, 11.881], ["Rh", 1.495, 3.07, 12.051], ["Rh", 7.308, 4.537, 12.203], ["Rh", 5.08, 6.022, 12.37], ["Rh", 2.812, 7.499, 12.511], ["Rh", 8.638, 8.978, 12.608], ["Rh", 6.426, 10.463, 12.788], ["Rh", 1.493, 0.539, 12.946], ["Rh", 7.295, 2.028, 13.117], ["Rh", 5.065, 3.488, 13.237], ["Rh", 2.831, 4.97, 13.393], ["Rh", 8.649, 6.44, 13.543], ["Rh", 6.431, 7.922, 13.706], ["Rh", 4.182, 9.399, 13.853], ["Rh", 9.991, 10.88, 13.989], ["Rh", 5.068, 0.961, 14.152], ["Rh", 2.837, 2.432, 14.283], ["Rh", 8.659, 3.91, 14.441], ["Rh", 6.416, 5.388, 14.593], ["Rh", 4.167, 6.877, 14.739], ["Rh", 9.982, 8.348, 14.88], ["Rh", 7.768, 9.825, 15.045], ["Rh", 5.524, 11.296, 15.176], ["Rh", 0.587, 1.382, 15.325], ["Rh", 6.412, 2.861, 15.502], ["Rh", 4.175, 4.338, 15.634], ["Rh", 1.937, 5.812, 15.773], ["Rh", 7.762, 7.29, 15.944], ["Rh", 5.521, 8.766, 16.082], ["Rh", 3.269, 10.249, 16.221], ["Rh", 6.414, 0.331, 16.397], ["Rh", 4.173, 1.803, 16.534], ["Rh", 1.936, 3.275, 16.671], ["Rh", 7.764, 4.755, 16.832], ["Rh", 5.519, 6.236, 16.979]], "upper_crystal": {"fills_the_heights_above_A": 17.053, "vectors_A": [[8.0623, 0.0, 0.0], [2.6874, 11.4019, 0.0], [-2.2395, 1.478, 0.1493]], "atoms_A": [["Rh", 5.519, 6.236, 16.979]]}}, "run_times": ["relaxations of the guest in the boundary's holes, on the learned potential PET-MAD (224 atoms): 795 s on 32 vCPUs (AMD EPYC).", "r²SCAN relaxation of the boundary with its guest, in our DFT code (224 atoms): 173 s on 32 vCPUs (AMD EPYC).", "r²SCAN single points of the grains' perfect crystals, in our DFT code (1 atoms): 13 s on 16 vCPUs (AMD EPYC 9755).", "r²SCAN relaxation of the clean boundary, in our DFT code (222 atoms): 232 s on 32 vCPUs (Intel Xeon).", "relaxations of the guest in the perfect crystal's holes, on the learned potential PET-MAD (145 atoms): 53 s on 32 vCPUs (Intel Xeon).", "r²SCAN relaxation of the guest in the perfect crystal, in our DFT code, 3 runs (144 to 145 atoms): 11 to 31 s each on one H200.", "r²SCAN single point of the perfect supercell, in our DFT code, 2 runs (144 atoms): 12 to 71 s each on one H200.", "r²SCAN single point of the guest in the perfect crystal, in our DFT code (145 atoms): 90 s on one H200.", "PBEsol relaxation of the bulk, in our DFT code (1 atoms): 6 s on 16 vCPUs (AMD EPYC).", "PBEsol single point of the guest in the perfect crystal, in our DFT code (145 atoms): 71 s on one H200.", "PBEsol single point of the perfect supercell, in our DFT code (144 atoms): 40 s on one H200.", "RPBE relaxation of the bulk, in our DFT code (1 atoms): 6 s on 16 vCPUs (AMD EPYC).", "RPBE single point of the guest in the perfect crystal, in our DFT code (145 atoms): 49 s on one H200.", "RPBE single point of the perfect supercell, in our DFT code (144 atoms): 49 s on one H200.", "r²SCAN single point of the bicrystal with its guests, in our DFT code (224 atoms): 112 s on one H100.", "r²SCAN single points of the grains' perfect crystals, in our DFT code (1 atoms): 19 s on one H100.", "PBEsol single point of the bicrystal with its guests, in our DFT code (224 atoms): 94 s on one H100.", "PBEsol single points of the grains' perfect crystals, in our DFT code (1 atoms): 16 s on one H100.", "RPBE single point of the bicrystal with its guests, in our DFT code (224 atoms): 54 s on one H100.", "RPBE single points of the grains' perfect crystals, in our DFT code (1 atoms): 16 s on one H100.", "r²SCAN single point of the bicrystal, in our DFT code (222 atoms): 110 s on one H100.", "PBEsol single point of the bicrystal, in our DFT code (222 atoms): 60 s on one H100.", "RPBE single point of the bicrystal, in our DFT code (222 atoms): 52 s on one H100.", "r²SCAN transmission in our DFT code, 2 runs (312 to 313 atoms): 285 to 294 s each on one H100.", "PBEsol transmission in our DFT code, 2 runs (312 to 313 atoms): 257 to 258 s each on one H100.", "LAK transmission in our DFT code, 2 runs (312 to 313 atoms): 315 to 326 s each on one H100.", "r²SCAN relaxation of the boundary with its guests taken out again, in our DFT code (222 atoms): 18 s on one H100."]}